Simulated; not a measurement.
{"subject": "Diffusion of one Mg adatom on Os(0001)", "series": ["Adatoms on Os(0001), in which the adatom changes", "Mg adatoms on metals' close-packed faces, in which the substrate's metal changes"], "substrate": "The cell has Os₆₄ and one adatom, in 10.92 × 10.92 Å at 60°, and is 22.0 Å high. It was cut from the hcp crystal (a = 2.731 Å in r²SCAN+rVV10, and r²SCAN+rVV10's c/a of 1.578), with close-packed rows along x, and its lowest 32 atoms are held. The clean slab was relaxed in each semilocal method, also from one random shake, which found nothing lower by over 0.02 eV. No other reconstruction was tried, whatever the real face does.", "method": {"r²SCAN+rVV10": "Plane-wave PAW in the DFT code, with a cutoff of 570 eV (the middle of a smooth one), 3 × 3 k-points centred on Γ, Gaussian smearing of 0.15 eV extrapolated to zero, and a dipole correction. Sites and saddles were run without spin, unless a test of each found a lower magnetic state. Each site and saddle is converged to 0.03 eV/Å on DFT's own forces, and each saddle's DFT curvature along its path is negative or nearly zero, unless a doubt says otherwise. Forces had an SCF tolerance of 1e-6 eV an atom, which is looser than the default. Each energy had the default, and the program's search for lower electronic states.", "PBEsol": "Converged in the same way at its own lattice constant (-0.1%), with a cutoff of 420 eV. Its points began at r²SCAN+rVV10's, and it had no search of its own for other sites or paths.", "RPBE": "Converged in the same way at its own lattice constant (+1.2%), with a cutoff of 420 eV. Its points began at r²SCAN+rVV10's, and it had no search of its own for other sites or paths.", "search": "The learned potential PET-MAD-S v1.6.0 and then PET-OMAD-S v1.0.0, corrected to this case's 13 r²SCAN+rVV10 points, proposed the structures. From 6 unlike places it found 2 sites and traced 2 paths between sites, and 4 exchanges with one surface atom, of which DFT followed the lowest if it came within about 0.6 eV of the hops. Every energy here is DFT's, but which sites a saddle joins, and the stability of each point in other directions, rest on that corrected potential. An exchange that DFT didn't follow can still end far below the adatom's lowest site.", "left_out": "The energies have no zero-point or thermal part, and no spin–orbit coupling. The cell is neutral, and the surface has no defects but those named."}, "known_errors": ["Against 87 measured barriers on flat faces, mostly of metals, r²SCAN+rVV10's median error is 26% (0.08 eV), more often too high than too low, which misses our mark of 20%. Between cases that share an adatom or a substrate and differ by over 0.1 eV, it has the right order in 169 of 186 pairs, with a mean error of 47% of the mean difference. The measurements have errors too, and those of different laboratories sometimes differ severalfold. On the 67 that all three have, the median errors are 25% in r²SCAN+rVV10, 26% in PBEsol and 19% in RPBE.", "Against 26 measured adsorption energies of metal atoms, nearly all on metals, r²SCAN+rVV10's median error is 26% (0.53 eV; always guessing the measured median gives 15%), and it binds too strongly in 21. That misses our mark of 10%.", "A harder search from other starts, begun on another potential, was made for 24 random cases of this sort. It changed none of 31 barriers by over 0.03 eV, and 2 more had a value in only one of the searches. Rearranged structures are only met by chance, and it met one over 0.1 eV below the usual search's lowest in 1 of those cases. In one its lowest site was 1.6 eV (20%) higher.", "In 15 random cases on flat metals, two more layers with a finer k-mesh and more vacuum changed barriers by a mean of 0.01 eV (2% of their mean size) and at most 0.03 eV, and adsorption energies by a mean of 0.04 eV (1% or less of their mean size) and at most 0.14 eV. In 1 case the larger cell gave no barrier. In one more the two cells' lowest sites were unlike structures, 2.8 eV apart.", "In 11 random cases on flat metals, a wider cell changed barriers by a mean of 0.01 eV (3% of their mean size) and at most 0.07 eV, and adsorption energies by a mean of 0.04 eV (1% of their mean size) and at most 0.11 eV. In one more the two cells' lowest sites were unlike structures, 1.1 eV apart."], "meanings": "An adsorption energy is from the clean slab and the free atom, and is negative where the atom binds. A barrier for hopping is the highest saddle on the lowest route that was found from the adatom's lowest site to a copy of it, less that site's energy. A structure counts as rearranged, and not as a site, if an atom of the slab has left its place, or if the adatom lies over 2 Å below where it would touch the slab from above (by covalent radii).", "energies_eV": {"barrier for hopping, in the easiest direction": {"r²SCAN+rVV10": 0.101, "PBEsol": 0.093, "RPBE": 0.088}, "adsorption energy": {"r²SCAN+rVV10": -2.869, "PBEsol": -2.723, "RPBE": -2.12}}, "agreement_between_methods": ["The barrier for hopping spans 0.013 eV among these 3 methods, or 14% of their mean size.", "The adsorption energy spans 0.749 eV among these 3 methods, or 29% of their mean size.", "They agree on the sign of each energy that more than one of them gives."], "rates_per_second": {"about": "At 25, 100, 250 and 400 °C, for crossing one copy of that saddle from the site that its barrier counts from, by transition-state theory with no tunnelling or recrossing. Every method takes r²SCAN+rVV10's prefactors, which treat the adatom alone, on a held slab, as a quantum harmonic oscillator. The prefactors haven't been checked against measurements, and an error of 0.1 eV in a barrier changes a rate 49-fold at 25 °C and 5.6-fold at 400 °C.", "hopping, in the easiest direction": {"prefactor": "2.7e12, 2.7e12, 2.7e12, 2.7e12 (from vibrations of 3.6, 3.6 and 8.9 THz at the site, and 4.8 and 8.9 THz across the saddle)", "note": "The barrier is under 3 kT from 100 °C in PBEsol and RPBE, and from 250 °C in r²SCAN+rVV10. The motion is then no longer by separate hops, and the rate is only a scale.", "r²SCAN+rVV10": "5.2e10, 1.2e11, 2.8e11, 4.7e11", "PBEsol": "7.2e10, 1.5e11, 3.4e11, 5.4e11", "RPBE": "8.7e10, 1.7e11, 3.8e11, 5.9e11", "fastest_over_slowest": "1.7, 1.5, 1.3, 1.3"}}, "routes_in_r²SCAN+rVV10": {"barrier for hopping, in the easiest direction": "Routes of this height span the whole plane. On the corrected potential one of them has 2 moves, of 1.6 and 1.6 Å, and advances by (-1.4, -2.4) Å."}, "sites_and_saddles_in_r²SCAN+rVV10": {"lowest site": {"place": "an hcp hollow (above an atom of the second layer)", "nearest_neighbours_A": "3 Os at 2.69", "height_over_the_clean_slab's_outermost_atom_A": 2.14, "most_displaced_atom_of_the_slab": "Os, by 0.07 Å", "adatom's_Bader_charge_e": 1.34, "adatom's_Hirshfeld_moment_muB": 0.0, "change_in_the_work_function_eV": -1.12, "atoms_around_the_adatom_A": "Mg 0.00 0.00 0.00; Os 1.42 -0.82 -2.13; Os 0.00 1.64 -2.13; Os -1.42 -0.82 -2.13; Os 2.73 1.58 -2.14; Os 0.00 -3.16 -2.14; Os -2.73 1.58 -2.14"}, "saddle of the hop": {"energy_over_the_lowest_site_eV": 0.101, "place": "a bridge", "nearest_neighbours_A": "2 Os at 2.61", "height_over_the_clean_slab's_outermost_atom_A": 2.18, "most_displaced_atom_of_the_slab": "Os, by 0.07 Å", "adatom's_Bader_charge_e": 1.32, "adatom's_Hirshfeld_moment_muB": 0.0, "change_in_the_work_function_eV": -1.16, "adatom's_rough_share_of_the_motion_along_the_path": 0.99, "atoms_around_the_adatom_A": "Mg 0.00 0.00 0.00; Os 1.44 0.09 -2.18; Os -1.44 0.09 -2.18; Os 0.00 -2.28 -2.16; Os 0.00 2.46 -2.16; Os 2.73 -2.27 -2.18; Os -2.73 -2.27 -2.18"}, "other site 1": {"energy_over_the_lowest_site_eV": 0.049, "place": "an fcc hollow (above no atom of the second layer)", "nearest_neighbours_A": "1 Os at 2.69, 2 Os at 2.70", "height_over_the_clean_slab's_outermost_atom_A": 2.16, "most_displaced_atom_of_the_slab": "Os, by 0.06 Å", "adatom's_Bader_charge_e": 1.33, "adatom's_Hirshfeld_moment_muB": 0.0, "change_in_the_work_function_eV": -1.15, "atoms_around_the_adatom_A": "Mg 0.00 0.00 0.00; Os 0.00 -1.63 -2.15; Os -1.41 0.82 -2.15; Os 1.41 0.82 -2.15; Os -2.73 -1.57 -2.15; Os 2.73 -1.57 -2.15; Os 0.00 3.16 -2.15"}}, "clean_surface": {"work_function_eV": {"r²SCAN+rVV10": 5.48, "PBEsol": 5.47, "RPBE": 5.2}, "top_layer's_d_band_centre_from_the_Fermi_level_eV": {"r²SCAN+rVV10": {"Os": -1.7}}}, "free_atom": {"moment_muB": {"r²SCAN+rVV10": 0.0, "PBEsol": 0.0, "RPBE": 0.0}}, "run_times": ["r²SCAN+rVV10 relaxation of a bulk metal in the DFT code (2 atoms): 18 s on 8 vCPUs (AMD EPYC).", "r²SCAN+rVV10 relaxation of a clean slab (64 atoms): 483 s on 16 vCPUs (AMD EPYC).", "search for sites and paths on the learned potential PET-MAD-S v1.6.0 (65 atoms): 165 s on 8 vCPUs (AMD EPYC).", "r²SCAN+rVV10 single points that steer the search in the DFT code, 2 runs (65 atoms): 10 to 24 s each on one H100.", "search for sites and paths on the learned potential PET-OMAD-S v1.0.0, corrected to the DFT points so far, 3 runs (65 atoms): 91 to 134 s each on 8 vCPUs (AMD EPYC, Intel Xeon).", "r²SCAN+rVV10 points that settle a minimum, and its search for lower states, in the DFT code, 3 runs (65 atoms): 44 to 73 s each on one H100.", "r²SCAN+rVV10 points that settle a saddle, and its search for lower states, in the DFT code (65 atoms): 84 s on one H100.", "r²SCAN+rVV10 single point of a clean slab, with the search for lower states, in the DFT code (64 atoms): 1,715 s on 16 vCPUs (Intel Xeon).", "r²SCAN+rVV10 states of a free atom in the DFT code (1 atoms): 65 s on 8 vCPUs (AMD EPYC).", "r²SCAN+rVV10 single points for the adatom's vibrations in the DFT code, 2 runs (65 atoms): 24 to 26 s each on one H100.", "PBEsol relaxation of a bulk metal in the DFT code (2 atoms): 9 s on 8 vCPUs (AMD EPYC).", "PBEsol relaxation of a clean slab, 2 runs (64 atoms): 23 to 319 s each on 16 vCPUs (AMD EPYC).", "PBEsol single point of a clean slab, with the search for lower states, in the DFT code (64 atoms): 318 s on 16 vCPUs (AMD EPYC).", "PBEsol states of a free atom in the DFT code (1 atoms): 6 s on 8 vCPUs (AMD EPYC).", "PBEsol points that settle a minimum, and its search for lower states, in the DFT code, 2 runs (65 atoms): 24 to 29 s each on one H100.", "PBEsol points that settle a saddle, and its search for lower states, in the DFT code (65 atoms): 32 s on one H100.", "RPBE relaxation of a bulk metal in the DFT code (2 atoms): 9 s on 8 vCPUs (AMD EPYC).", "RPBE relaxation of a clean slab, 2 runs (64 atoms): 32 to 323 s each on 16 vCPUs (AMD EPYC).", "RPBE single point of a clean slab, with the search for lower states, in the DFT code (64 atoms): 361 s on 16 vCPUs (AMD EPYC).", "RPBE states of a free atom in the DFT code (1 atoms): 7 s on 8 vCPUs (AMD EPYC).", "RPBE points that settle a minimum, and its search for lower states, in the DFT code, 2 runs (65 atoms): 28 to 29 s each on one H100.", "RPBE points that settle a saddle, and its search for lower states, in the DFT code (65 atoms): 27 s on one H100."]}